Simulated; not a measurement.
{"material": "amorphous Hf₇₆Ti₁₃La₁₁ oxide", "family": "amorphous high-κ oxides", "design": {"base": "Hf", "second": "Ti", "second_percent": 13, "third": "La", "third_percent": 11, "fourth": null, "fourth_percent": 0, "nitrogen": 0}, "nominal_atomic_percent": {"Hf": 25.81, "La": 3.74, "O": 66.04, "Ti": 4.41}, "method": "One cell of this glass, which learned potentials quenched from the melt and DFT then relaxed. One cell's values scatter about the glass's. Springs kept the hot anions from pairing. So fast a quench leaves more disorder than a real glass has, and the composition may really crystallise or unmix. VASP then calculated the cells in r²SCAN+rVV10 at one k-point, without spin. A learned potential proposes how the ions follow a strain or a field, and directions in which it slides are pinned. That can leave one cell's modulus a fifth too high. The moduli are Voigt's averages, an upper bound. Neighbours are counted within 1.32 times the cation's usual distance to its three nearest anions, and their means are over the cations. The mean bond length averages each kind of bond's median. The formation energy is from the elements' crystals and molecules, with no correction. The electrons' responses are plain r²SCAN's. The spectrum is of independent electrons on a finer mesh, with the empty bands raised by HSE06's shift. Tauc's line is fitted where α is 30,000 to 200,000 per cm, and no gap is given where it ends well below the cells' lowest transitions. The index is at 633 nm, from ε∞ in a finite field, with that spectrum's dispersion.", "check_against_measurements": {"summary": "Against measurements on dense films and bulk glasses of oxides and oxynitrides, this method's mean error, and its root-mean-square error in a change, were: density 1% low and 5% (45 cases); Young's modulus 18% low and 21% (29 cases); index 1% high and 3% (34 cases); dielectric constant κ 3% low and 37% (76 cases); Tauc gap 13% low and 23% (31 cases, and 1 with no value). Over amorphous materials of all sorts, they were 1% high and 2% for 50 bond lengths, and 1% high and 13% for 53 coordination numbers. No formation energy or thermal conductivity was compared.", "properties": {"density": {"bar": "met", "least_change_taken_as_resolved": "12%"}, "Young's modulus": {"bar": "missed, with an error in a change of 21% (23% among films), against a bar of 11% and 64% for predicting no change", "least_change_taken_as_resolved": "26%"}, "refractive index": {"bar": "missed, with an error in a change of 4.1% among films, against a bar of 3.5% and 19% for predicting no change", "least_change_taken_as_resolved": "7%"}, "dielectric constant κ": {"bar": "missed, with an error in a change of 37% (45% among films), against a bar of 15% and 90% for predicting no change", "least_change_taken_as_resolved": "57%"}, "Tauc gap": {"bar": "missed, with an error in a change of 23%, against a bar of 9% and 39% for predicting no change", "least_change_taken_as_resolved": "26%"}, "mean bond length": {"bar": "missed, with an error in a change of 2.7% among films, against a bar of 2% and 22% for predicting no change", "least_change_taken_as_resolved": "4%"}, "mean coordination number": {"bar": "missed, with an error in a change of 13% (15% among films), against a bar of 10% and 69% for predicting no change", "least_change_taken_as_resolved": "17%"}}}, "atoms_in_the_cell": {"Hf": 26, "La": 4, "O": 66, "Ti": 4}, "density_g_per_cm3": 8.556, "youngs_modulus_gpa": 143.582, "mean_coordination": 6.559, "mean_bond_length_angstrom": 2.162, "formation_energy_ev_per_atom": -3.697, "static_dielectric_constant": 20.632, "refractive_index": 2.13, "tauc_gap_ev": 4.22, "bulk_modulus_gpa": 158.059, "shear_modulus_gpa": 53.234, "electronic_dielectric_constant": 4.39, "hse06_gap_between_levels_at_gamma_ev": 4.147, "failures": [], "structure_from_the_learned_potential": {"cubic_cell_side_angstrom": 10.8, "positions_angstrom": {"Hf": [[5.344, 2.954, 2.114], [6.603, 7.473, 4.268], [4.722, 1.739, 6.706], [2.701, 0.61, 4.289], [8.427, 9.353, 2.822], [10.206, 8.75, 8.209], [4.712, 9.816, 8.853], [6.473, 0.741, 4.03], [1.632, 5.936, 6.931], [2.78, 1.263, 1.128], [7.904, 0.709, 10.343], [0.262, 0.805, 9.742], [8.243, 5.517, 2.02], [4.808, 6.113, 1.201], [6.597, 3.982, 5.005], [1.025, 5.97, 2.074], [8.444, 5.833, 7.046], [1.423, 9.3, 1.783], [2.861, 4.175, 4.037], [2.467, 3.933, 9.844], [7.198, 7.844, 9.377], [3.475, 7.759, 4.258], [10.168, 5.854, 10.096], [1.25, 2.541, 6.615], [10.27, 4.513, 4.634], [2.675, 7.39, 9.699]], "La": [[9.867, 1.728, 2.641], [5.43, 9.556, 1.349], [10.664, 8.256, 4.851], [8.968, 1.094, 6.674]], "O": [[8.381, 8.248, 4.669], [8.488, 4.634, 0.146], [6.09, 7.206, 0.118], [9.872, 9.822, 6.565], [9.968, 6.323, 1.239], [1.274, 0.869, 2.787], [2.559, 9.425, 4.989], [1.47, 4.197, 8.095], [9.212, 3.973, 2.927], [4.889, 7.47, 2.745], [3.962, 3.023, 0.404], [6.666, 9.827, 10.038], [8.155, 2.298, 8.86], [6.441, 9.551, 3.532], [1.705, 7.713, 3.083], [8.517, 0.343, 4.123], [3.58, 5.907, 7.901], [7.201, 5.576, 3.808], [9.221, 4.782, 8.582], [1.457, 10.615, 0.289], [6.96, 2.655, 3.371], [1.347, 4.342, 5.597], [6.494, 5.848, 6.202], [10.51, 2.443, 5.278], [1.493, 0.56, 5.984], [10.449, 6.247, 3.637], [3.033, 2.466, 5.477], [7.692, 7.57, 2.242], [10.365, 6.001, 6.252], [9.685, 1.425, 0.288], [4.2, 0.532, 10.538], [3.58, 2.586, 8.509], [6.187, 4.759, 1.465], [1.501, 7.681, 0.55], [4.657, 0.578, 4.958], [1.138, 8.061, 6.743], [6.977, 5.817, 8.654], [0.803, 6.821, 8.812], [3.661, 0.048, 7.371], [1.565, 2.271, 10.599], [3.176, 8.585, 8.117], [5.74, 0.982, 8.416], [5.82, 8.393, 8.104], [5.422, 0.953, 2.277], [8.515, 7.749, 7.523], [7.895, 10.666, 1.419], [6.584, 2.28, 0.106], [3.108, 5.471, 2.365], [4.898, 4.097, 3.825], [3.331, 2.372, 2.828], [1.035, 10.039, 8.525], [1.041, 4.132, 3.096], [9.258, 7.705, 9.873], [2.841, 6.117, 5.162], [1.028, 4.953, 0.106], [9.319, 10.465, 9.157], [0.066, 1.823, 8.045], [10.413, 9.458, 2.625], [3.553, 5.711, 10.444], [5.14, 3.813, 6.54], [6.657, 1.86, 5.844], [8.512, 4.157, 5.759], [5.721, 3.883, 9.063], [3.201, 10.158, 2.39], [5.054, 7.977, 5.347], [3.933, 8.699, 10.505]], "Ti": [[2.142, 9.75, 7.014], [5.0, 2.13, 9.727], [7.609, 3.893, 9.506], [5.314, 5.27, 7.684]]}}, "structure_relaxed_by_dft": {"cubic_cell_side_angstrom": 10.774, "positions_angstrom": {"Hf": [[5.334, 2.927, 2.095], [6.574, 7.446, 4.274], [4.706, 1.74, 6.697], [2.694, 0.623, 4.27], [8.408, 9.326, 2.833], [10.198, 8.74, 8.201], [4.695, 9.797, 8.85], [6.451, 0.735, 4.028], [1.624, 5.93, 6.91], [2.78, 1.234, 1.119], [7.889, 0.714, 10.331], [0.263, 0.811, 9.724], [8.205, 5.507, 2.007], [4.798, 6.092, 1.186], [6.573, 3.971, 4.981], [1.018, 5.941, 2.054], [8.418, 5.863, 6.986], [1.417, 9.267, 1.778], [2.848, 4.157, 4.022], [2.472, 3.909, 9.825], [7.19, 7.841, 9.348], [3.463, 7.749, 4.239], [10.147, 5.841, 10.064], [1.25, 2.556, 6.613], [10.241, 4.499, 4.625], [2.672, 7.362, 9.668]], "La": [[9.828, 1.731, 2.654], [5.429, 9.516, 1.354], [10.665, 8.22, 4.834], [8.951, 1.083, 6.66]], "O": [[8.371, 8.19, 4.668], [8.46, 4.628, 0.126], [6.102, 7.157, 0.107], [9.865, 9.79, 6.542], [9.937, 6.294, 1.228], [1.261, 0.836, 2.775], [2.53, 9.414, 4.971], [1.478, 4.202, 8.08], [9.183, 3.967, 2.911], [4.877, 7.439, 2.741], [3.951, 2.996, 0.405], [6.655, 9.798, 10.018], [8.122, 2.296, 8.844], [6.426, 9.515, 3.559], [1.703, 7.681, 3.067], [8.498, 0.331, 4.139], [3.568, 5.931, 7.879], [7.177, 5.554, 3.786], [9.203, 4.807, 8.525], [1.456, 10.569, 0.276], [6.948, 2.64, 3.362], [1.34, 4.339, 5.584], [6.47, 5.869, 6.152], [10.486, 2.433, 5.267], [1.51, 0.576, 5.999], [10.421, 6.22, 3.614], [3.027, 2.475, 5.465], [7.655, 7.555, 2.238], [10.343, 6.004, 6.219], [9.658, 1.426, 0.299], [4.19, 0.512, 10.496], [3.575, 2.574, 8.478], [6.171, 4.733, 1.458], [1.489, 7.64, 0.544], [4.638, 0.585, 4.948], [1.139, 8.048, 6.744], [6.966, 5.811, 8.595], [0.794, 6.808, 8.791], [3.671, 0.046, 7.349], [1.566, 2.25, 10.566], [3.153, 8.587, 8.119], [5.739, 0.979, 8.399], [5.797, 8.371, 8.082], [5.39, 0.931, 2.287], [8.489, 7.761, 7.525], [7.869, 10.649, 1.437], [6.531, 2.228, 0.147], [3.1, 5.439, 2.347], [4.885, 4.076, 3.811], [3.307, 2.352, 2.821], [1.027, 10.042, 8.501], [1.029, 4.1, 3.086], [9.247, 7.692, 9.859], [2.828, 6.107, 5.144], [1.025, 4.925, 0.104], [9.291, 10.45, 9.131], [0.063, 1.845, 8.037], [10.386, 9.418, 2.624], [3.552, 5.667, 10.408], [5.12, 3.827, 6.525], [6.638, 1.864, 5.835], [8.482, 4.162, 5.739], [5.721, 3.877, 9.044], [3.196, 10.125, 2.381], [5.017, 7.974, 5.349], [3.935, 8.635, 10.509]], "Ti": [[2.141, 9.744, 6.982], [5.009, 2.122, 9.708], [7.62, 3.93, 9.433], [5.296, 5.283, 7.654]]}}, "run_times": ["melt and quench on the learned potential PET-MAD-S 1.6 (with VASP's single points, to correct its pressure), 6 runs (98 to 103 atoms): 4,919 to 9,970 s each on 4 vCPUs (AMD EPYC, Intel Xeon).", "r²SCAN+rVV10 relaxation in VASP, 6 runs (98 to 103 atoms): 814 to 2,380 s each on 16 vCPUs (AMD EPYC).", "r²SCAN response to a field in VASP, 4 runs (100 to 103 atoms): 2,932 to 3,840 s each on 16 vCPUs (AMD EPYC).", "r²SCAN+rVV10 force constants in VASP, 4 runs (100 to 103 atoms): 713 to 1,452 s each on 16 vCPUs (AMD EPYC, Intel Xeon).", "r²SCAN+rVV10 elastic constants in VASP, 6 runs (98 to 103 atoms): 1,096 to 3,545 s each on 16 vCPUs (AMD EPYC).", "HSE06 levels in VASP, 4 runs (100 to 103 atoms): 343 to 579 s each on 16 vCPUs (AMD EPYC).", "r²SCAN optical spectrum in VASP, 4 runs (100 to 103 atoms): 1,116 to 1,458 s each on 16 vCPUs (AMD EPYC)."]}